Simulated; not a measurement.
{"formula": "Y2VO5", "space_group": "C2/c", "property": "refractive index and optical absorption", "method": {"name": "r²SCAN+U by independent particles, moved to HSE06's gap, without excitons, local fields, phonons or spin–orbit coupling", "program": "dft", "known_error": "We have no test on magnets, and in our tests on 54 other crystals with direct gaps over 1.2 eV, it missed the refractive index measured below the gap by 3% on average."}, "notes": ["The onsets share the error of HSE06's gap. In our tests on seven magnetic oxides of Ti or V, HSE06's gap was 0.9 to 2.2 eV wider than the measured one.", "Coordinates of k are in the reciprocal axes of the conventional cell.", "The remaining notes are on the crystal's structure and ground state.", "r²SCAN+U can choose the wrong magnetic order, or give one to a crystal that really has none.", "A U can give moments to a compound with one d electron that really has none, as it does the metal SrVO₃, and VO₂, whose ions really pair."], "caution": "Some of these results are doubtful; see the notes after them.", "structure": {"cell": {"a": 15.082, "b": 6.828, "c": 10.26, "beta": 121.75}, "sites": [["Y", "8f", 0.0326, 0.2396, 0.4557], ["Y", "8f", 0.1339, 0.1417, 0.8328], ["V", "8f", 0.1856, 0.4038, 0.3102], ["O", "8f", 0.0202, 0.1036, 0.903], ["O", "8f", 0.078, 0.515, 0.1473], ["O", "8f", 0.1115, 0.191, 0.3084], ["O", "8f", 0.194, 0.1596, 0.6674], ["O", "8f", 0.2064, 0.4298, 0.9576]], "relaxed_in": "r²SCAN+U (U = 1 eV on V)", "starting_structure": "a calculated one from the Materials Project"}, "values": {"refractive_index_at_long_wavelengths": 1.93, "electronic_permittivity": 3.72, "refractive_index_at_589_nm": 1.97, "refractive_index_at_589_nm_by_polarisation": {"along b": 1.94, "along c": 1.95, "perpendicular to the bc plane": 2.01}, "birefringence_at_long_wavelengths": 0.074, "birefringence_at_589_nm": 0.078, "abbe_number": 29, "onset_of_direct_absorption_at_1_per_μm_eV": 2.88, "onset_above_band_gap_eV": 0.09, "onset_of_direct_absorption_at_10_per_μm_eV": 5.66, "direct_absorption_at_589_nm_per_μm": 0, "efficiency_of_an_ideal_solar_cell_0.5_μm_thick_by_direct_absorption_percent": 2.7}, "ground_state": {"method": "r²SCAN+U", "program": "dft", "energy_above_hull_meV_per_atom": 68, "magnetic_order": "ferromagnetic", "kind_of_order_is_decided_in_this_method": false}, "notes_on_the_results": {"notes": ["Every transition is moved up by 1.61 eV, which makes the least direct gap 2.81 eV, as in HSE06. The band gap in HSE06 is 2.78 eV, and without phonons nothing is absorbed between the two.", "The transition across r²SCAN+U's least direct gap, at a point near k = (0, 0.62, 0), is forbidden or nearly so: its Kane energy 2|p|²/m is under 0.01 eV. No transition at that point up to 3.0 eV higher has a mean Kane energy of 1 eV.", "The polarisations' onsets lie close together: their spread, from where one reaches 1 per μm to where all do, is 0.07 eV.", "Up to 10 eV, the mean ε₂, smoothed, has a peak of 0.47 at 4.0 eV.", "Sunlight (AM1.5G) offers 3.2 mA/cm² above the band gap of 2.78 eV, of which a film 500 nm thick on a mirror, with no reflection at its front, absorbs 1.2. With only the radiative loss of a perfect absorber with that gap, a film's efficiency would be 2.7%. That is as uncertain as the absorption near the edge.", "The shift exceeds the gap that it corrects, so the strength of the absorption near the edge is uncertain. Where that absorption is strong, the index is uncertain too, even at long wavelengths. In a magnet one shift for all transitions is crude, and those within an ion's own shell, which colour many such crystals, are missing.", "The remaining notes are on the crystal's structure and ground state.", "The magnetic order is undecided, since the lowest states are too close to rank with confidence.", "The gap depends on the order: in r²SCAN+U and on the same k-points, another state, with opposed spins and no net moment, has a gap that is 0.10 eV wider."]}, "run_times": {"this_property": ["HSE06 single point with band energies (32 atoms, 18 k-points, bands at 3 k-points, spin-polarised): 11 min on 16 vCPUs (AMD EPYC).", "r²SCAN+U single point with independent-particle optics, 2 runs (32 atoms, 96 k-points, spin-polarised): 1.9 min (1 k-point for the optics, 101 empty bands) and 29 min (156 empty bands) on 16 vCPUs (AMD EPYC).", "Together these used 11 vCPU-hours."]}}